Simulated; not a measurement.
{"formula": "Zr8ON2", "space_group": "C2/m", "property": "surface energy and work function", "of": {"face": "(0 0 1)", "terminations": ["O, with Zr4N at 1.22 Å beneath it as cut", "Zr4N, with Zr4N at 2.44 Å beneath it as cut"]}, "method": {"name": "r²SCAN on a slab", "program": "dft", "known_error": "In our r²SCAN tests, work functions were 0.2 eV too low on average and up to 0.7 (37 faces of 16 crystals), and five elements' mean surface energies within 21% of measurement; compounds' are untested."}, "notes": ["The surface stress is rough: in our test on one face of a metal, it went from 0.8 to 1.9 N/m with the mesh and the thickness.", "The cut breaks 32.9 Zr–Zr (3.06 to 3.34 Å), 7.6 Zr–O (2.23 to 2.28 Å) and 5.1 Zr–N (2.47 Å) bonds per nm², for the two new faces together.", "The slab's two sides differ, so its energy and stress are their means, and any pair of numbers is in the order of the terminations.", "The slab is bare and stoichiometric. A learned potential (PET-OMat) chose its cut and starting positions, from which r²SCAN relaxed it, with its middle held. A reconstruction may have been missed, and no other thickness was tried."], "values": {"mean_surface_energy_J_per_m2": 1.73, "work_function_eV": [3.52, 4.02], "mean_tensile_surface_stress_averaged_over_directions_N_per_m": 2.0, "outer_atoms_move_out_from_slab_middle_A": [{"O": -0.24}, {"Zr": {"least": -0.26, "greatest": 0.08}, "N": 0.05}]}, "structure": {"cell": {"a": 10.286, "b": 7.688, "c": 4.88, "beta": 91.27}, "sites": [["Zr", "4i", 0.1741, 0, 0.7341], ["Zr", "4i", 0.3904, 0, 0.2469], ["Zr", "8j", 0.1058, 0.2143, 0.2387], ["O", "2a", 0, 0, 0], ["N", "4i", 0.3858, 0, 0.7399]], "relaxed_in": "r²SCAN", "starting_structure": "a calculated one from the Alexandria database", "slab": {"atoms": 33, "thickness_A": 14.6, "surface_cell": {"a": 6.42, "b": 6.42, "gamma": 106.5}}}, "ground_state": {"method": "r²SCAN", "program": "dft", "energy_above_hull_meV_per_atom": 10, "magnetic_order": "none"}, "notes_on_the_results": {"notes": ["Another cut of this face gives 1.73 J/m²."]}, "run_times": {"this_property": ["The learned potential PET-OMat, first guess at the structure, which DFT may not use (11 atoms): 10 s on 4 vCPUs (Intel Xeon).", "The learned potential PET-OMat, screening and relaxations of candidate slabs, 3 runs (at most 112 atoms): from 37 s (1 face) to 4.0 min (12 faces) on 16 vCPUs (AMD EPYC), summing to 5.6 min.", "r²SCAN relaxation in a fixed cell, 2 runs (cell with vacuum): 64 s (33 atoms, 36 k-points, 5 steps) and 2.3 min (66 atoms, 18 k-points, 8 steps) on 16 vCPUs (AMD EPYC).", "r²SCAN relaxation in a fixed cell (22 atoms, 40 k-points, cell with vacuum, 5 steps): 58 s on 4 vCPUs (Intel Xeon 6975P-C).", "r²SCAN single point, 4 runs: from 48 s (11 atoms, 1,134 k-points) to 5.2 min (33 atoms, 81 k-points, cell with vacuum) on 4 vCPUs (Intel Xeon), summing to 12 min.", "r²SCAN single point (66 atoms, 45 k-points, cell with vacuum): 2.2 min on 16 vCPUs (AMD EPYC).", "r²SCAN single point (22 atoms, 630 k-points): 6 s on one H100 GPU.", "r²SCAN relaxation in a fixed cell, 3 runs (cell with vacuum): from 76 s (22 atoms, 48 k-points, 6 steps) to 1.9 min (44 atoms, 24 k-points, 7 steps) on 16 vCPUs (Intel Xeon), summing to 5.0 min.", "r²SCAN single point, 6 runs: from 76 s (11 atoms, 1,188 k-points) to 2.4 min (22 atoms, 660 k-points) on 16 vCPUs (Intel Xeon), summing to 11 min.", "Together these used 8.1 vCPU-hours and 6 s of an H100.", "These runs were for 6 cuts of its faces together."]}}